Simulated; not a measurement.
{"formula": "YNiSb", "space_group": "F-43m", "property": "relaxed structure and ground state", "method": {"name": "RPBE", "program": "dft", "in_general": "The crystal is relaxed with density functional theory in a plane-wave PAW code, using RPBE, a GGA functional, with spin. DFT starts from a learned potential's guess (PET-MAD or PET-OMat) where that lies near the starting structure, and from the starting structure too where the guess goes far. A few collinear magnetic orders are tried wherever a moment survives, and the relaxation keeps the starting symmetry unless such an order lowers it. All this is at 0 K, for perfectly ordered crystals, without zero-point energy, spin–orbit coupling, a Hubbard U or long-range dispersion forces."}, "values": {"volume_Å3_per_atom": 22.05, "density_g_per_cm3": 6.76, "formation_energy_eV_per_atom": -0.882, "band_gap_eV": 0.3, "least_direct_gap_eV": 1.12, "magnetic_order": "none"}, "structure": {"cell": {"a": 6.42}, "sites": [["Y", "4a", 0, 0, 0], ["Ni", "4c", 0.25, 0.25, 0.25], ["Sb", "4b", 0.5, 0.5, 0.5]], "relaxed_in": "RPBE", "starting_structure": "a measured one from the Crystallography Open Database", "before_relaxation": {"space_group": "F-43m", "cell": {"a": 6.312}, "sites": [["Y", "4a", 0, 0, 0], ["Ni", "4c", 0.25, 0.25, 0.25], ["Sb", "4b", 0.5, 0.5, 0.5]]}}, "measured": ["Measured at an unlisted temperature: a = 6.312 Å (Proc. Rare Earth Res. Conf., 11th 2, 642, 1974; COD 1523479). The relaxed volume is 5.2% larger."], "notes_on_the_results": {"notes": ["Relaxed YNiSb: space group F-43m, 3 atoms in the primitive cell, 22.05 Å³ per atom, 6.76 g/cm³", "Neighbours: Y has 4 Ni at 2.78 Å and 6 Sb at 3.21 Å. Ni has 4 Sb at 2.78 Å and 4 Y at 2.78 Å. Sb has 4 Ni at 2.78 Å and 6 Y at 3.21 Å.", "Formation energy: −0.882 eV per atom, from hcp Y (space group P6_3/mmc), ferromagnetic fcc Ni (space group Fm-3m) and rhombohedral Sb (space group R-3m).", "Magnetism: no moments survive from a start with parallel spins.", "Band gap (RPBE): 0.30 eV, indirect, from Γ to X. The least direct gap is 1.12 eV, at a point near k = (0.13, 0.04, 0.01). Here k is in the reciprocal axes of the conventional cell."]}, "run_times": {"this_calculation": ["RPBE single point, 4 runs (3 atoms): from 2 s (8×8×8 k-mesh) to 4 s (5×5×5 k-mesh, spin-polarised) on 4 vCPUs (Intel Xeon), summing to 11 s.", "RPBE relaxation (3 atoms, 7×7×7 k-mesh, 7 steps): 10 s on 4 vCPUs (Intel Xeon).", "RPBE single point with band energies, 3 runs (3 atoms, 7×7×7 k-mesh): from 2 s (bands at 11 k-points) to 3 s (bands at 72 k-points) on 4 vCPUs (AMD EPYC), summing to 7 s.", "Together these used 1.9 vCPU-minutes."]}}